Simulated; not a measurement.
{"formula": "CaNb2Ru3", "space_group": "P4/mmm", "property": "Bader charges", "method": {"name": "r²SCAN, with Bader's analysis of the density", "program": "our DFT code", "known_error": "In our tests on over 100 crystals, our DFT code's and VASP's mean charges of an element differed by 0.01 e in the median, and by about 0.3 e at most, in perchlorates, where our DFT code's match a calculation with all the electrons."}, "notes": ["Sites are numbered by element in the order of the structure's list, and are given only where an element's atoms differ by 0.05 e or more.", "A Bader charge is not an oxidation state: in a salt it's usually smaller, and in an alloy it also counts how the atoms share the space.", "Our own script averages the atoms' charges, and gives any maximum of the density on a bond between two like atoms of a non-metal or metalloid to those atoms.", "Electrons between the atoms, as in an electride, count as an atom's unless the density has a maximum there."], "structure": {"cell": {"a": 3.185, "c": 10.195}, "sites": [["Ca", "1a", 0, 0, 0], ["Nb", "2g", 0, 0, 0.3385], ["Ru", "1d", 0.5, 0.5, 0.5], ["Ru", "2h", 0.5, 0.5, 0.2073]], "relaxed_in": "r²SCAN", "starting_structure": "a calculated one from the Alexandria database"}, "values": {"mean_charges_e": {"Ca": 1.24, "Nb": 1.26, "Ru": -1.25}, "charges_of_unlike_sites_e": {"Ru1": -1.05, "Ru2": -1.35}, "mean_basin_volumes_Å3": {"Ca": 13.0, "Nb": 13.0, "Ru": 21.5}}, "ground_state": {"method": "r²SCAN", "program": "our DFT code", "energy_above_hull_meV_per_atom": 9, "magnetic_order": "none"}, "run_times": {"this_property": ["Our DFT code, r²SCAN single point with Bader charges (6 atoms, 864 k-points): 21 s on 4 vCPUs (AMD EPYC)."]}}